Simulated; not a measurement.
{"material": "amorphous As₂₁Se₇₉", "family": "chalcogenide glasses", "design": {"Ge": 0, "As": 21, "Sb": 0, "Si": 0, "Ga": 0, "chalcogens": {"Se": 100}}, "nominal_atomic_percent": {"As": 21, "Se": 79.0}, "method": "A learned potential (a NEP fitted to r²SCAN-D3) cooled 16 melts of about 400 atoms from 1400 K at 0.5 K/ps in LAMMPS. The melts were cooled under 0.1 GPa, which was then released. The densities and neighbours are the potential's, at 300 K, over the 16 that stayed amorphous. The mean coordination counts an atom's neighbours, which lie within 1.18 times the sum of the covalent radii. The neighbours are counted in the same way. The rest are means over small cells, which the potential quenched faster. r²SCAN-D3 in the DFT code relaxed the atoms without spin, in a cell whose volume the potential had set, and HSE06 was run on the result. A gap lies between a cell's highest filled and lowest empty levels at Γ. The gap without tail states leaves about four orbitals per hundred atoms out of each band. The formation energy is from the elements' crystals, with no correction. The quench is many orders of magnitude faster than any real melt's, and the glass has no hydrogen or pores, so a deposited film may be denser or lighter. This composition may crystallise or unmix when it is really melted. In tests r²SCAN-D3 lowered the potential's resting cells by 20 to 75 meV/atom, so the potential's structures are approximate.", "check_against_measurements": {"summary": "This method's density was compared with 44 bulk chalcogenide glasses. It was 5% low on average and 12% low at worst, and a change between any two was off by 4.4% (root mean square). Between like glasses of one series it did no better than keeping the volume of an atom constant. The error follows the composition, for a reason that is unchecked. Ge–As–Se glasses with at most 25% Ge and at least 60% Se were 6 to 10% too light and GeS₂ 12%, while selenides with 33 to 40% Ge were within 2%, glasses with Ga within about 3%, and tellurides 0 to 5% too light. The number density is the same quantity over the known mean mass, so it has the same errors. No deposited film was compared, and nor was any gap, formation energy or coordination number.", "properties": {"density": {"bar": "met", "least_change_taken_as_resolved": "13%"}, "number density": {"bar": "met", "least_change_taken_as_resolved": "13%"}}}, "density_g_per_cm3": {"mean": 4.172, "standard_error": 0.007}, "atoms_per_nm3": {"mean": 32.158, "standard_error": 0.054}, "mean_coordination": {"mean": 2.212, "standard_error": 0.001}, "formation_energy_ev_per_atom": {"mean": 0.031, "standard_error": 0.002}, "r2scan_gap_ev": {"mean": 0.957, "standard_error": 0.136}, "r2scan_gap_without_tail_states_ev": {"mean": 1.658, "standard_error": 0.026}, "hse06_gap_ev": {"mean": 1.457, "standard_error": 0.166}, "hse06_gap_without_tail_states_ev": {"mean": 2.23, "standard_error": 0.026}, "each_glass_density_g_per_cm3": [4.15, 4.171, 4.17, 4.176, 4.214, 4.207, 4.144, 4.229, 4.125, 4.197, 4.152, 4.159, 4.163, 4.177, 4.15, 4.163], "neighbours": {"As": {"As": {"number": 0.006, "distance_angstrom": 2.531}, "Se": {"number": 3.004, "distance_angstrom": 2.437}}, "Se": {"As": {"number": 0.798, "distance_angstrom": 2.437}, "Se": {"number": 1.201, "distance_angstrom": 2.368}}}, "small_cells": {"asked": 6, "relaxed": 6, "with_hse06": 6, "whose_relaxation_ended_early": 0, "with_crystalline_order": 0}, "run_times": ["a learned potential's quench at 0.5 K/ps in LAMMPS, 4 melts to a run, 4 runs (400 atoms): 4,523 to 4,717 s each on 4 vCPUs (AMD EPYC).", "a learned potential's quench of 6 small cells in LAMMPS (78 atoms): 304 s on 4 vCPUs (Intel Xeon).", "r²SCAN-D3 relaxation, 6 runs (77 to 83 atoms): 181 to 950 s each on 16 vCPUs (AMD EPYC, Intel Xeon).", "r²SCAN-D3 single point, 6 runs (77 to 83 atoms): 9 to 24 s each on 16 vCPUs (AMD EPYC, Intel Xeon).", "HSE06 single point, 6 runs (77 to 83 atoms): 30 to 49 s each on 16 vCPUs (AMD EPYC, Intel Xeon)."]}